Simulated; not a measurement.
{"step": "Ir(CH3C(O)CC(CH3)O)(C2H4)2* → Ir(C2H4)2* + CH3C(O)CC(CH3)O*", "face": "Ir(111)", "about": "Part of a network of reactions for the thermal atomic layer deposition of Ir on itself. The slab was cut from the crystal at rev-vdW-DF2's lattice (a = 3.859 Å), and is 11.1 Å thick, with its lowest 67% of atoms held. In rev-vdW-DF2's tests of this slab with Cl, CO and an adatom, a finer k-mesh than the energies' moved an energy of adsorption by up to 0.02 eV (1.0%), a wider cell (where the site was the same) by 0.05 eV (2.3%), and more held layers by 0.06 eV (2.9%), where the percentages are of those energies' mean size.", "method": "Plane-wave PAW DFT in our DFT code. rev-vdW-DF2 made the structures and vibrations, from starts that learned potentials proposed, and r²SCAN+rVV10, optB88-vdW and RPBE are single points on those structures. optB88-vdW is close kin to rev-vdW-DF2, so their agreement shows little, and RPBE has no dispersion, so it binds large fragments too weakly. A star marks what is adsorbed. Each fragment is alone in its cell on a clean face, where a film that grows is crowded and rough. Energies are electronic, with no zero-point energy unless they say so. The slab is Ir150, with its lowest 100 atoms held, in a cell of 1.61 nm² by 30 Å, with a dipole correction. Its k-mesh is 2×2 shifted for structures and 3×3 shifted for energies, which are extrapolated from a Gaussian smearing of 0.2 eV. Each energy had a search for lower electronic states. rev-vdW-DF2's also tested for a magnet, and the other methods have spin only where it found one. Wavenumbers are with the slab held still, so by the reduced mass the stretch of a bond to one of its atoms is too low, by up to about half where that atom is much the lighter. Reactants and products are each at their lowest found, and apart, from runs that aren't among those timed here. Atoms count as bonded within 1.22 times the sum of their covalent radii plus 0.1 Å, and hollows of different stacking aren't told apart.", "search": "The learned potential PET-MAD began 32 scans, and refined the lowest, which it also tried at 24 other places. Another learned potential climbed from 32 copies of the lowest tops. DFT tried 4 of the lowest paths, and a lower one may exist. Moves between sites and conformers are taken to be faster than the step. One calculator jumped between all these structures, which is the likely cause of any warning on its trajectory's energy.", "known_errors": ["Against 15 barriers of small molecules on Ru, Rh, Ir and NiAl, derived from measurements (three are those of functionals that match molecular beams, one of them RPBE), the mean absolute error was 0.41 eV (46% of the mean size) in rev-vdW-DF2, 0.50 (55%) in r²SCAN+rVV10, 0.35 (39%) in optB88-vdW and 0.16 (18%) in RPBE. On average rev-vdW-DF2 put the 7 from the gas 0.56 eV (77%) too low, the 5 splittings on the surface 0.29 eV (31%) too low and the 3 recombinations 0.28 eV (22%) too high. In rev-vdW-DF2, 29 differences between them of over 0.2 eV (0.87 on average) were 58% off, and 86% had the right sign. So rev-vdW-DF2 missed our pass mark (0.2 eV and 25%, with differences under 50% off and 85% right in sign). RPBE met it. Trends between faces are barely tested. No measured case had a halogen, a precursor or a large ligand, or was on Mo or a silicide.", "In all 26 whole reactions that were checked against tabulated enthalpies (of metal halides, carbonyls and RuO₄), all four methods put the way from the gaseous precursor to the film too far uphill, by a mean 1.6 to 1.9 eV a molecule (47% to 57% of the mean size). Their spread doesn't show this error, and how it's shared among the steps is unknown.", "A random 162 steps were searched again on PET-MAD alone, about three times as hard and from another seed. In rev-vdW-DF2 its top was over 0.1 eV lower (about 14% of a typical barrier) in 24, and that much higher in 11. Only 10 of the lower ones were converged saddles that lead to the products, and those were at most 0.5 eV lower.", "As a test of the program alone, VASP made r²SCAN+rVV10 single points on the same structures for 1099 steps of smaller fragments without spin. Its barriers differed from our DFT code's by a mean 0.004 eV (0.6% of their mean size), and by at most 0.03."], "outcome": "On the lowest proposed path DFT found no saddle, and its start relaxed straight to the products. The top is no stationary point: DFT relaxed it with its reacting coordinates held where PET-MAD's path was highest, and with springs on any other bond within the adsorbate that was about to part.", "top_above_the_reactants_eV": {"rev-vdW-DF2": 0.11, "r²SCAN+rVV10": 0.14, "optB88-vdW": 0.06, "RPBE": 0.1, "range": "0.08 eV, 78% of their mean size (0.08 eV without RPBE)"}, "reaction_energy_eV": {"rev-vdW-DF2": -0.29, "r²SCAN+rVV10": -0.39, "optB88-vdW": -0.26, "RPBE": -0.54, "range": "0.28 eV, 76% of their mean size (0.13 eV without RPBE)", "signs": "agree"}, "rates": {"about": "By transition-state theory, at kT/h over the highest in free energy of the top and the two sides, with no tunnelling, diffusion or count of equivalent paths. Where two fragments meet, a constant is per site, and is to be multiplied by both coverages. The adsorbate's atoms vibrate harmonically on a rigid slab, with imaginary modes and those under 50 cm⁻¹ raised to that, which understates the entropy of what is loosely bound.", "°C": [200, 300, 400], "forward": {"rev-vdW-DF2_zero_point_change_to_the_top_eV": -0.02, "rev-vdW-DF2_prefactor_over_the_top_at_300_°C_per_s": "2.7e+12", "log10_rate_constant_per_s": {"rev-vdW-DF2": [11.4, 11.6, 11.8], "r²SCAN+rVV10": [11.2, 11.4, 11.6], "optB88-vdW": [11.9, 12.0, 12.1], "RPBE": [11.6, 11.8, 11.9], "range": [0.7, 0.6, 0.5], "range_without_RPBE": [0.7, 0.6, 0.5]}}, "backward": {"rev-vdW-DF2_zero_point_change_to_the_top_eV": 0.02, "rev-vdW-DF2_prefactor_over_the_top_at_300_°C_per_s": "5.1e+10", "log10_rate_constant_per_s": {"rev-vdW-DF2": [6.2, 7.0, 7.5], "r²SCAN+rVV10": [4.9, 5.9, 6.5], "optB88-vdW": [7.1, 7.7, 8.1], "RPBE": [3.7, 4.9, 5.7], "range": [3.4, 2.8, 2.4], "range_without_RPBE": [2.2, 1.8, 1.6]}}}, "in_rev-vdW-DF2": {"apart": {"Ir(CH3C(O)CC(CH3)O)(C2H4)2*": "Ir to 3 Ir; C to 1 Ir (×2); O to 1 Ir (×2)", "Ir(C2H4)2*": "Ir to 3 Ir; C to 1 Ir", "CH3C(O)CC(CH3)O*": "O to 1 Ir (×2); C to 2 Ir"}, "along_the_path": {"top": {"eV_against_the_top_on_the_structures_mesh": 0.0, "parting_Ir1–C20_Å": 2.83, "bonded": "Ir to 3 Ir; C to 1 Ir (×2); O to 1 Ir (×2)"}, "after": {"eV_against_the_top_on_the_structures_mesh": -0.02, "parting_Ir1–C20_Å": 3.23, "bonded": "Ir to 3 Ir; C to 1 Ir (×2); O to 1 Ir (×2)"}}, "at_the_top": {"bonds_to_the_slab_Å": {"Ir1–Ir(s)": [2.58, 2.63, 2.68], "C11–Ir(s)": [2.13], "O19–Ir(s)": [2.09], "C20–Ir(s)": [2.05], "O26–Ir(s)": [2.08]}, "own_bonds_Å": {"Ir1–C2": 2.12, "Ir1–C5": 2.13, "C2–C5": 1.43, "Ir1–C8": 2.12, "C8–C11": 1.51, "C14–C18": 1.51, "C18–O19": 1.29, "C18–C20": 1.44, "C20–C21": 1.44, "C21–C22": 1.51, "C21–O26": 1.28}, "bader_charge_e": -0.51, "bader_charges_e": {"Ir1": 0.31, "C2": -0.09, "C5": -0.14, "C8": -0.09, "C11": -0.11, "C14": 0.02, "C18": 0.73, "O19": -1.04, "C20": -0.2, "C21": 0.75, "C22": 0.02, "O26": -1.04}, "work_function_eV": {"clean": 5.75, "with_it": 4.54}, "d_band_centre_of_the_bonded_atoms_when_clean_eV": -2.13, "largest_move_of_a_slab_atom_Å": 0.13, "wavenumbers_cm-1": "34 66 70 74 108 121 133 138 151 162 166 183 187 232 246 255 263 285 297 342 364 412 430 492 499 501 542 573 643 648 649 694 739 795 828 858 924 943 970 984 986 990 994 996 997 1006 1101 1176 1181 1204 1244 1301 1323 1339 1343 1370 1377 1385 1405 1413 1417 1442 1452 1461 2860 2888 2956 2958 2961 2976 2982 3016 3027 3032 3052 3060 3065 3096", "structure_Å": "Ir1 0.00 0.00 2.10; C2 1.65 -0.20 3.41; H3 2.52 0.30 2.99; H4 1.82 -1.24 3.69; C5 0.63 0.56 4.05; H6 0.04 0.11 4.86; H7 0.74 1.65 4.12; C8 -0.70 -1.87 2.82; H9 -0.51 -1.81 3.91; H10 -1.79 -1.94 2.66; C11 0.01 -3.07 2.25; H12 -0.50 -4.00 2.59; H13 1.06 -3.12 2.57; C14 -3.23 0.05 4.26; H15 -3.65 -0.95 4.43; H16 -3.89 0.79 4.74; H17 -2.25 0.11 4.74; C18 -3.16 0.28 2.77; O19 -3.82 -0.63 2.14; C20 -2.48 1.35 2.10; C21 -1.96 2.52 2.77; C22 -2.02 2.79 4.26; H23 -1.51 3.75 4.45; H24 -1.54 2.01 4.85; H25 -3.07 2.87 4.58; O26 -1.48 3.53 2.14; Ir(s) -1.35 -0.91 -0.03; Ir(s) 1.40 -0.89 0.05; Ir(s) 0.04 1.48 -0.02; Ir(s) 0.01 -3.26 0.13; Ir(s) -4.07 -0.86 0.08; Ir(s) -2.72 1.48 0.07; Ir(s) -1.36 3.82 0.07"}}, "notes": ["Whatever has over nine atoms other than H is in a wider cell than the rest. Each energy is taken against its own cell's clean slab.", "Another path has a saddle in rev-vdW-DF2, at +0.39 eV from this top."], "run_times": ["a search for a fragment's poses with the learned potential PET-MAD (176 atoms): 2,394 s on 16 vCPUs (AMD EPYC).", "a search for a step's saddles with the learned potential PET-MAD (176 atoms): 3,671 s on 16 vCPUs (AMD EPYC).", "rev-vdW-DF2 search for a saddle and its ends in our DFT code, with the learned potential PET-MAD choosing the steps, 2 runs (176 atoms): 2,471 to 5,132 s each on 16 vCPUs (AMD EPYC).", "rev-vdW-DF2 relaxation of a slab in our DFT code (150 atoms): 177 s on 16 vCPUs (AMD EPYC).", "a run of our DFT code that needed more memory, 2 runs (150 to 176 atoms): 260 to 403 s each on 16 vCPUs (AMD EPYC).", "rev-vdW-DF2 single point on a slab in our DFT code, with a search for lower electronic states, 2 runs (150 to 176 atoms): 962 to 1,049 s each on 32 vCPUs (AMD EPYC, Intel Xeon).", "r²SCAN+rVV10 single point on a slab in our DFT code, with a search for lower electronic states, 2 runs (150 to 176 atoms): 475 to 1,116 s each on 16 vCPUs (AMD EPYC).", "optB88-vdW single point on a slab in our DFT code, with a search for lower electronic states, 2 runs (150 to 176 atoms): 189 to 334 s each on 16 vCPUs (AMD EPYC).", "RPBE single point on a slab in our DFT code, with a search for lower electronic states, 2 runs (150 to 176 atoms): 123 to 307 s each on 16 vCPUs (AMD EPYC).", "rev-vdW-DF2 single point on a slab in our DFT code, with a search for lower electronic states (150 atoms): 111 s on 16 vCPUs (AMD EPYC).", "searches for saddles and their ends with a learned potential, and not DFT (176 atoms): 20 s on one shared H100.", "rev-vdW-DF2 force constants of an adsorbate by finite differences in our DFT code, 5 runs (176 atoms): 2,286 to 2,736 s each on 16 vCPUs (AMD EPYC)."]}